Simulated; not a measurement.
{"formula": "KAl2O2(PO4)", "space_group": "C2/c", "property": "electric field gradients and quadrupole couplings", "method": {"name": "r²SCAN", "program": "dft", "known_error": "In our tests on 74 crystals, 83 quadrupole couplings of various elements lay typically 10% from the measured ones, and within 25% four times in five, though small ones can be far off."}, "notes": ["The gradients are for atoms at rest. Vzz is the tensor's principal value of largest size. A coupling is the size of eQVzz/h, for the isotope's tabulated quadrupole moment Q (Stone, IAEA, INDC(NDS)-0833, 2021). A site's number counts its element's sites in the structure's order.", "The remaining notes are on the crystal's structure and ground state.", "The gap in r²SCAN is typically 20 to 30% too narrow, by our tests."], "caution": "Some of these results are doubtful; see the notes after them.", "values": {"sites": {"K": {"Vzz_1e21_V_per_m2": 2.34, "asymmetry": 0.5, "isotope": "39K", "quadrupole_coupling_size_MHz": 3.42, "highest_NQR_line_MHz": 1.78}, "Al": {"Vzz_1e21_V_per_m2": -1.38, "asymmetry": 0.77, "Vzz_axis": "at 45° to its shortest bond (to O)", "isotope": "27Al", "quadrupole_coupling_size_MHz": 4.91, "highest_NQR_line_MHz": 1.35}, "P": {"Vzz_1e21_V_per_m2": 0.37, "asymmetry": 0.04}, "O1": {"Vzz_1e21_V_per_m2": 10.7, "asymmetry": 0.32, "isotope": "17O", "quadrupole_coupling_size_MHz": 6.63, "highest_NQR_line_MHz": 1.95}, "O2": {"Vzz_1e21_V_per_m2": 4.19, "asymmetry": 0.94, "isotope": "17O", "quadrupole_coupling_size_MHz": 2.59, "highest_NQR_line_MHz": 0.693}, "O3": {"Vzz_1e21_V_per_m2": 10.3, "asymmetry": 0.08, "isotope": "17O", "quadrupole_coupling_size_MHz": 6.38, "highest_NQR_line_MHz": 1.91}}}, "structure": {"cell": {"a": 8.302, "b": 11.171, "c": 5.852, "beta": 112.33}, "sites": [["K", "4e", 0, 0.1003, 0.25], ["Al", "8f", 0.1238, 0.4231, 0.1424], ["P", "4e", 0, 0.7966, 0.25], ["O", "8f", 0.0668, 0.2786, 0.9852], ["O", "8f", 0.1258, 0.455, 0.4472], ["O", "8f", 0.1428, 0.1186, 0.7385]], "relaxed_in": "r²SCAN", "starting_structure": "a calculated one from the Alexandria database"}, "ground_state": {"method": "r²SCAN", "program": "dft", "energy_above_hull_meV_per_atom": 52, "magnetic_order": "none"}, "notes_on_the_results": {"notes": ["By Löwdin's projections, Al's p orbital along the axis of Vzz holds 0.39 electrons, and the two across it 0.41 each on average. These counts move charge from anions to cations, so they compare only between sites with like neighbours, and to about 0.03 electron. In our tests an imbalance of under 0.2 electron followed the gradient poorly.", "Where the asymmetry is near 1, Vzz's sign and axis say little."]}, "run_times": {"this_property": ["r²SCAN single point with electric field gradients (20 atoms, 175 k-points): 12 s on 16 vCPUs (Intel Xeon).", "r²SCAN single point (20 atoms, 175 k-points): 11 s on 16 vCPUs (Intel Xeon).", "Together these used 6.1 vCPU-minutes."]}}